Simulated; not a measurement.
{"formula": "Rb2VTeSe2", "space_group": "C2/m", "property": "relaxed structure and formation energy", "method": {"name": "r²SCAN+rVV10", "program": "dft"}, "notes": ["The values with spin–orbit coupling rest on a further run, with no atom moved and the spins started along c. All the others leave it out.", "The hull is built from a list of measured and predicted phases of these elements, in the same method. Most of those were relaxed by a learned potential and then loosely by DFT, which in a few left the potential's cell as it was.", "In our tests the cohesive energies of 22 transition metals missed by 0.4 eV per atom on average, and a compound carries its elements' errors in proportion.", "A label such as Rb1 counts that element's sites, in the structure's order.", "The formation energy is relative to bcc Rb, bcc V, trigonal Te and trigonal Se.", "Its gap is called direct or indirect in the zone of the magnetic cell, which is twice as large as the crystal's primitive cell and folds its bands.", "Without a U, the gap in r²SCAN+rVV10 of a compound with moments on an open d shell can be several times too narrow.", "r²SCAN+rVV10 can choose the wrong magnetic order, or give one to a crystal that really has none."], "values": {"formation_energy_eV_per_atom": -1.12, "energy_above_hull_meV_per_atom": 27, "cohesive_energy_eV_per_atom": 3.54, "band_gap_eV": 0.75, "gap_is_direct": true, "least_direct_gap_eV": 0.75, "density_g_per_cm3": 4.0, "volume_Å3_per_atom": 35.14, "magnetic_order": "antiferromagnetic", "kind_of_order_is_decided_in_this_method": true, "net_moment_μB_per_formula_unit": 0.0, "formation_energy_with_spin_orbit_eV_per_atom": -1.119, "band_gap_with_spin_orbit_eV": 0.74, "dimensions_of_bonding": 3, "is_polar": false, "nearest_neighbours_Å": {"V–Se": 2.27, "V–Te": 2.5, "Rb–Se": 3.4}, "neighbours": {"Rb1": "4 Se (1 at 3.40, 1 at 3.51 and 2 at 3.61 Å) and 3 Te (1 at 3.63 and 2 at 3.67 Å)", "Rb2": "5 Se (1 at 3.47, 2 at 3.67 and 2 at 3.69 Å) and 2 Te at 3.67 and 3.70 Å", "V": "3 Se (1 at 2.27 and 2 at 2.37 Å), 1 Te at 2.50 Å and 1 V at 2.87 Å [VSe₃Te tetrahedron, angles 105 to 113°]", "Te": "1 V at 2.50 Å and 5 Rb (1 at 3.63, 3 at 3.67 and 1 at 3.70 Å)", "Se1": "2 V at 2.37 Å (75° apart) and 4 Rb (2 at 3.61 and 2 at 3.67 Å)", "Se2": "1 V at 2.27 Å and 5 Rb at 3.40 to 3.69 Å"}, "lowest_mixture_of_other_formulas": [{"formula": "Rb3VSe4", "space_group": "Pnma", "share_of_atoms": 0.444, "formation_energy_eV_per_atom": -1.274, "structure_is_from": "Alexandria"}, {"formula": "Rb2Te2", "space_group": "Pbam", "share_of_atoms": 0.333, "formation_energy_eV_per_atom": -1.033, "structure_is_from": "the Materials Project"}, {"formula": "VSe", "space_group": "P6_3/mmc", "share_of_atoms": 0.222, "formation_energy_eV_per_atom": -1.064, "structure_is_from": "the Materials Project"}], "energy_above_that_mixture_meV_per_atom": 27}, "structure": {"cell": {"a": 13.931, "b": 7.301, "c": 10.175, "beta": 125.41}, "sites": [["Rb", "4i", 0.0784, 0, 0.3589], ["Rb", "4i", 0.2786, 0, 0.1627], ["V", "4i", 0.3944, 0, 0.8387], ["Te", "4i", 0.3982, 0, 0.5958], ["Se", "4g", 0, 0.2424, 0], ["Se", "4i", 0.2087, 0, 0.7752]], "relaxed_in": "r²SCAN+rVV10", "before_relaxation": {"source": "a calculated one from the Open Quantum Materials Database", "space_group": "P-1", "cell": {"a": 7.423, "b": 7.901, "c": 9.156, "alpha": 74.46, "beta": 67.49, "gamma": 65.47}, "sites": [["Rb", "2i", 0.0838, 0.2046, 0.1416], ["Rb", "2i", 0.314, 0.5823, 0.3266], ["V", "2i", 0.3865, 0.0511, 0.6558], ["Te", "2i", 0.3858, 0.8158, 0.9035], ["Se", "2i", 0.1872, 0.3498, 0.7176], ["Se", "2i", 0.2662, 0.9671, 0.4901]]}}, "notes_on_the_results": {"notes": ["DFT reaches this structure both by itself and after a learned potential has taken the relaxation's first steps. No distortion of lower symmetry was looked for, except any that an order of spins or orbitals brings, so the crystal may be unstable against one.", "The crystal's relaxation began in space group P-1 with 12 atoms in the primitive cell, and ended within 0.03 Å of the higher symmetry of space group C2/m.", "Through its 1 Te and 3 Se, V shares an edge with 1 V. That count leaves out Rb.", "No other structure of this formula was found to lie lower."], "on_the_method": {"known_error": "On compounds with a large volume per atom in our tests, it missed measured formation enthalpies by 0.06 eV per atom and volumes by 1.7% on average. Its competing phases and elements may have used any of our builds. Put on one zero, their energies agreed within 0.13 meV per atom in nine of ten, but about one magnetic run in fifty ended in another state."}}, "run_times": {"relaxation_and_ground_state": ["The learned potential PET-OMat, first guess at the structure, which DFT may not use (12 atoms): 8 s on 4 vCPUs (Intel Xeon).", "r²SCAN+rVV10 single point, 27 runs: from 7 s (12 atoms, 3×3×3 k-mesh, spin-polarised) to 44 s (12 atoms, 96 k-points, spin-polarised, light settings) on 16 vCPUs, summing to 8.1 min.", "r²SCAN+rVV10 relaxation, 9 runs: from 13 s (12 atoms, 3×3×3 k-mesh, spin-polarised, 5 steps) to 58 s (24 atoms, 60 k-points, spin-polarised, 2 steps) on 16 vCPUs, summing to 5.5 min.", "r²SCAN+rVV10 single point with band energies, 3 runs (24 atoms, spin-polarised): from 19 s (18 k-points, bands at 12 k-points) to 81 s (60 k-points, bands at 105 k-points) on 16 vCPUs (AMD EPYC), summing to 2.4 min.", "r²SCAN+rVV10+SOC single point with band energies (24 atoms, 18 k-points, bands at 12 k-points): 68 s on 16 vCPUs (AMD EPYC).", "Together these used 4.6 vCPU-hours."]}}